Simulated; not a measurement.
{"formula": "Ba2CuZnO4", "space_group": "P4/mmm", "property": "relaxed structure and formation energy", "method": {"name": "r²SCAN+U (U = 3 eV on Cu)", "program": "our DFT code", "known_error": "On oxides, oxysalts and halides of mono- and divalent Cu in our tests, each left out of the fit of its elements' energies, it missed measured formation enthalpies by 0.02 eV per atom on average. Its competing phases and elements may have used any of our builds. Put on one zero, their energies agreed within 0.13 meV per atom in nine of ten, but about one magnetic run in fifty ended in another state."}, "notes": ["A learned potential took the relaxation's first steps, and DFT finished it. No distortion of lower symmetry was looked for, except any that an order of spins or orbitals brings, so the crystal may be unstable against one.", "The hull is built from a list of measured and predicted phases of these elements, in the same method. Most of those were relaxed by a learned potential and then loosely by DFT, which in a few left the potential's cell as it was.", "The energies of the metals with a U, and of O₂, F₂ and Cl₂, each have a shift that is fitted to measured formation enthalpies.", "A label such as O1 counts that element's sites, in the structure's order.", "The formation energy is relative to bcc Ba, Cu's fitted energy, hcp Zn and O₂'s fitted energy.", "Our list of phases has no other structure of this formula, so none was compared.", "Its gap is called direct or indirect in the zone of the magnetic cell, which is twice as large as the crystal's primitive cell and folds its bands.", "In our tests on ten oxides and oxychlorides of divalent Cu, the gap in r²SCAN with a U missed measured ones by 0.4 eV on average, and was from 1.0 too narrow to 0.4 too wide.", "r²SCAN+U can choose the wrong magnetic order, or give one to a crystal that really has none."], "caution": "Some of these results are doubtful; see the notes after them.", "structure": {"cell": {"a": 3.897, "c": 9.233}, "sites": [["Ba", "2g", 0, 0, 0.2034], ["Cu", "1c", 0.5, 0.5, 0], ["Zn", "1d", 0.5, 0.5, 0.5], ["O", "2f", 0, 0.5, 0], ["O", "2h", 0.5, 0.5, 0.311]], "relaxed_in": "r²SCAN+U (U = 3 eV on Cu)", "before_relaxation": {"source": "a calculated one from the Alexandria database", "space_group": "P4/mmm", "cell": {"a": 3.928, "c": 9.444}, "sites": [["Ba", "2g", 0, 0, 0.2034], ["Cu", "1c", 0.5, 0.5, 0], ["Zn", "1d", 0.5, 0.5, 0.5], ["O", "2f", 0, 0.5, 0], ["O", "2h", 0.5, 0.5, 0.3119]]}}, "values": {"formation_energy_eV_per_atom": -2.047, "energy_above_hull_meV_per_atom": 78, "band_gap_eV": 1.04, "gap_is_direct": false, "least_direct_gap_eV": 1.9, "density_g_per_cm3": 5.54, "volume_Å3_per_atom": 17.53, "magnetic_order": "antiferromagnetic", "kind_of_order_is_decided_in_this_method": true, "net_moment_μB_per_formula_unit": 0.0, "dimensions_of_bonding": 3, "is_polar": false, "nearest_neighbours_Å": {"Zn–O": 1.75, "Cu–O": 1.95, "Ba–O": 2.71}, "neighbours": {"Ba": "8 O (4 at 2.71 and 4 at 2.93 Å)", "Cu": "4 O at 1.95 Å [CuO₄ square]", "Zn": "2 O at 1.75 Å (180° apart)", "O1": "2 Cu at 1.95 Å (180° apart) and 4 Ba at 2.71 Å", "O2": "1 Zn at 1.75 Å and 4 Ba at 2.93 Å"}, "shortest_distances_of_other_pairs_Å": {"Ba–Cu": 3.33, "Ba–Ba": 3.76, "Ba–Zn": 3.89, "Cu–Cu": 3.9, "Zn–Zn": 3.9}, "lowest_mixture_of_other_formulas": [{"formula": "BaCuO2", "space_group": "Cmcm", "share_of_atoms": 0.5, "formation_energy_eV_per_atom": -1.914, "structure_is_from": "the Materials Project"}, {"formula": "BaZnO2", "space_group": "P3_121", "share_of_atoms": 0.5, "formation_energy_eV_per_atom": -2.337, "structure_is_from": "the Materials Project"}], "energy_above_that_mixture_meV_per_atom": 78}, "repeats": [{"of": "relaxation and ground state", "report": ["VASP relaxed Ba₂CuZnO₄ again in r²SCAN+U, from our DFT code's structure and magnetic order, with VASP's own PAW files. Our DFT code's values are in brackets.", "It has space group P4/mmm, with a = 3.898 Å (3.897 Å), c = 9.212 Å (9.233 Å), and no atom shifted by more than 0.009 Å within the cell.", "Formation energy: −2.027 eV per atom (−2.047).", "Volume: 17.49 Å³ per atom (17.53).", "Gap: 1.46 eV (1.04).", "Largest site moment: 0.62 μB (0.57).", "VASP's U acts within its atomic spheres, on other orbitals than our DFT code's, so the codes differ more than they would without a U. In our tests VASP's gaps were 0.1 to 0.4 eV larger with divalent Cu, and up to 0.3 smaller with monovalent. It bound monovalent Cu more weakly against divalent, by 0.3 to 0.5 eV for each Cu atom, where our DFT code matches the measured enthalpies by which its U was chosen. VASP's fitted energies for Cu and O were matched to our DFT code's results, so the formation energies agree partly by construction.", "The repeat ended in the magnetic order that it was started in.", "VASP can't search for the lowest filling of the d orbitals, so it was started from the one that our DFT code found, and kept that. Started from free atoms instead, it finds the same filling."], "run_times": {"this_calculation": ["The learned potential PET-OMat, finite-difference Hessian to precondition DFT's relaxation (16 atoms): 9 s on 4 vCPUs (AMD EPYC)."]}}], "notes_on_the_results": {"notes": ["Through its 8 O, Ba shares faces with 5 Ba, edges with 4 Cu, and corners with 8 Ba. Through its 4 O, Cu shares edges with 8 Ba, and corners with 4 Cu (Cu–O–Cu 180°). That count leaves out Zn.", "Occupations of the d shells' natural orbitals, out of 1 for each spin, with U = 3 eV on Cu: Cu, majority 1.00 × 3, 0.98, 0.97 and minority 1.00 × 3, 0.97, 0.45.", "The electrons with a U may settle in several states, and this is the lowest that a search found in this cell."]}, "run_times": {"relaxation_and_ground_state": ["The learned potential PET-MAD, first guess at the structure, which DFT may not use (8 atoms): 17 s on 4 vCPUs (AMD EPYC).", "Our DFT code, r²SCAN+U single point, 14 runs: from 6 s (8 atoms, 216 k-points, spin-polarised, light settings) to 47 s (16 atoms, 98 k-points, spin-polarised, light settings) on 4 vCPUs (AMD EPYC), summing to 4.2 min.", "Our DFT code, r²SCAN+U single point, 2 runs (16 atoms, spin-polarised, light settings): 11 s (108 k-points) and 12 s (128 k-points) on 16 vCPUs (AMD EPYC).", "Our DFT code, r²SCAN+U search for the lowest filling of the orbitals, 2 runs (spin-polarised, light settings): 10 s (16 atoms, 9 k-points) and 17 s (8 atoms, 16 k-points) on 4 vCPUs (AMD EPYC).", "Our DFT code, r²SCAN+U relaxation, 2 runs (spin-polarised): 12 s (8 atoms, 256 k-points, 6 steps) and 17 s (16 atoms, 147 k-points, 5 steps) on 16 vCPUs (AMD EPYC).", "Our DFT code, r²SCAN+U single point with band energies, 3 runs (16 atoms, 147 k-points, spin-polarised): from 13 s (bands at 26 k-points) to 15 s (bands at 28 k-points) on 16 vCPUs (AMD EPYC), summing to 43 s.", "Together these used 45 vCPU-minutes."]}}